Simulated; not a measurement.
{"material": "amorphous SiO₂/largely crystalline HfO₂ with an oxide layer of 50% Ag and 50% Mg", "family": "dipole layers between amorphous silica and largely crystalline hafnia", "design": {"dopant": "Mg", "codopant": "Ag", "share": 50}, "added_cations_1e14_per_cm2": {"Ag": 3.63, "Mg": 3.63}, "method": "Learned potentials made this structure. NEP89 quenched the two films, and PET-MAD relaxed them, and then, with every mass set to 25 u, melted the middle of the stack at 5000 K, held it at 3200 K for 4.5 ps, cooled it to 1400 K in 9 ps and then to 100 K, and relaxed it. r²SCAN at 500 eV (PAW, Γ point, dipole correction) then relaxed it for up to 12 steps, towards 0.12 eV/Å. Atoms tagged 0 stayed where the potentials put them, and those tagged 2 moved as one body. The undoped stacks' and crystalline oxides' values were calculated beforehand in the DFT code, with the same PAW files. A threshold shift is the vacuum step of a blank, which is the same stack with a layer of HfO₂, less this stack's.", "check_against_measurements": "This method missed its check: for six elements, differences between mean shifts were 0.32 V off, where 0.25 was allowed and predicting no change gives 0.44. That supports a large change's direction, and not its size. The other quantities are unchecked. No measured shift was compared for Ag.", "limits": "There is no silicon channel, gate metal or fixed charge, and the layer was put at the interface by hand. The potentials have no explicit long-range electrostatics. PET-MAD's energies favour large dipoles more than r²SCAN's do, so it probably exaggerates differences between layers. The slab's free faces can set its gap. The melt's height is fixed by an assumed volume for each oxide, which the added thickness mostly repeats.", "note": "This is one small glass. Its step scatters from glass to glass by 0.6 to 1.2 V, depending on the layer, so only the mean of many is a prediction. A state's shares are as the DFT code divides it among the atoms, and another division would give other shares.", "zero_of_the_shifts": "The blank only adds HfO₂ to HfO₂, which should shift nothing, yet its vacuum step lies 0.26 ± 0.05 V from that of the stack with no layer, for an unknown cause. So the zero of these shifts is unsure by about that much, and those from the blank were mostly more negative than the measured ones.", "threshold_shift_of_all_cells_V": {"mean": -0.776, "standard_error": 0.081, "cells": 123, "mean_from_the_stack_with_no_layer": -0.506}, "r2SCAN": {"vacuum_step_hafnia_less_silica_eV": -0.27, "slab_gap_eV": 2.948, "highest_filled_state_shares": {"O": 0.38, "Si": 0.02, "Hf": 0.01, "Ag": 0.59, "Mg": 0.0}, "lowest_empty_state_shares": {"O": 0.46, "Si": 0.08, "Hf": 0.01, "Ag": 0.38, "Mg": 0.07}, "threshold_shift_V": -1.41, "largest_force_left_eV_per_angstrom": 0.045, "dopants": {"Ag": {"effective_coordination_number": 2.21, "oxygen_bond_angstrom": 2.169, "share_of_its_oxygens_on_Si": 0.88, "share_of_its_oxygens_on_Hf": 0.25}, "Mg": {"effective_coordination_number": 3.53, "oxygen_bond_angstrom": 1.976, "share_of_its_oxygens_on_Si": 0.79, "share_of_its_oxygens_on_Hf": 0.29}}, "Si_O_Si_bridges": 40, "oxygens_on_one_Si": 16, "O_O_bonds": 0}, "structure_from_the_learned_potentials": {"cell_angstrom": [10.5, 10.5, 29.0], "elements": "O O Si O O Si O Si Si O O O Si O O O O O O O O O O Si O O O O O Si Si O Si Si O O O O Si O O O O Si Si O Si Si Si O O Si Si O Si O O O Si O O O Si O Si O O Si O O O Si O O Hf O O O Hf O Hf O O O O O O Hf O O Hf O O O O O Hf O Hf O Hf O Hf O Hf Hf O Hf Hf Hf O Hf O O Hf O O Hf O Hf O Hf O O O O O O O O Hf Hf O Hf O O O O Hf O Hf O O O O Ag Ag Ag O Ag O Mg Mg Mg O O Mg O", "tags": "10111001000001111011110001100110010111100010001010000010110100100001101012122121121112211211112112221122221222212121212211221221111211122221121211111111111111", "positions_angstrom": [[6.469, 6.546, 11.066], [4.267, 9.809, 9.086], [0.396, 4.223, 14.8], [1.138, 7.821, 12.634], [8.802, 8.262, 16.298], [1.011, 0.326, 7.039], [6.202, 9.382, 7.166], [8.356, 9.77, 15.948], [4.406, 6.244, 7.507], [1.91, 1.123, 5.937], [3.037, 5.492, 7.898], [6.726, 3.792, 5.478], [10.164, 8.204, 6.926], [1.215, 6.755, 10.224], [7.762, 9.635, 14.363], [1.908, 3.719, 15.2], [8.983, 3.374, 11.658], [7.624, 4.59, 7.896], [2.288, 9.166, 10.688], [2.133, 0.128, 15.432], [9.226, 7.466, 13.608], [2.869, 1.304, 10.3], [8.337, 10.475, 8.156], [10.288, 6.881, 9.467], [7.386, 8.302, 9.205], [1.87, 3.806, 9.596], [7.636, 8.734, 11.959], [5.408, 3.419, 7.76], [9.9, 5.67, 8.462], [2.451, 2.87, 10.796], [3.428, 9.894, 16.094], [10.489, 1.35, 7.744], [3.357, 1.663, 6.464], [2.052, 7.64, 11.324], [8.288, 2.269, 6.824], [9.959, 4.409, 16.072], [3.451, 6.924, 11.682], [0.536, 5.558, 13.868], [7.583, 7.576, 10.678], [9.252, 4.658, 5.974], [2.946, 2.609, 7.745], [0.332, 9.541, 6.313], [3.715, 3.722, 11.398], [2.288, 4.052, 8.073], [7.985, 3.82, 6.506], [8.599, 2.178, 9.46], [7.808, 2.733, 10.759], [4.647, 9.438, 7.545], [2.732, 10.307, 9.66], [0.233, 6.815, 6.291], [1.908, 10.267, 8.263], [6.268, 4.406, 8.749], [8.918, 1.454, 8.062], [4.84, 5.424, 6.142], [0.317, 7.169, 13.897], [10.433, 8.205, 8.54], [1.193, 2.706, 11.791], [6.608, 3.794, 10.208], [7.622, 9.087, 7.819], [9.113, 7.014, 10.568], [4.16, 0.255, 6.692], [5.475, 5.844, 8.716], [10.18, 2.459, 12.407], [4.175, 7.852, 7.298], [10.364, 5.351, 6.929], [8.543, 8.26, 6.766], [1.026, 4.237, 7.072], [7.767, 8.113, 13.548], [6.541, 7.226, 13.971], [4.233, 2.712, 5.548], [7.043, 1.519, 11.517], [5.255, 3.833, 6.163], [0.481, 6.066, 17.939], [6.744, 0.813, 23.462], [7.148, 2.591, 19.417], [6.747, 4.313, 23.472], [1.493, 0.811, 23.462], [8.169, 7.977, 19.314], [2.788, 9.554, 23.093], [8.23, 0.768, 19.611], [7.059, 6.086, 19.382], [9.514, 2.561, 21.703], [5.72, 0.878, 19.884], [10.238, 3.042, 13.904], [8.525, 2.616, 17.857], [9.186, 7.813, 23.514], [6.792, 6.06, 21.51], [4.372, 4.332, 18.299], [2.914, 7.866, 19.536], [6.789, 9.563, 21.505], [1.826, 6.055, 19.401], [3.22, 5.989, 17.855], [2.941, 4.27, 19.712], [5.398, 9.549, 18.135], [6.793, 2.569, 21.508], [0.407, 4.204, 19.741], [9.644, 4.342, 18.026], [1.541, 6.057, 21.51], [2.791, 2.557, 23.096], [6.745, 7.814, 23.463], [6.958, 9.632, 19.368], [8.429, 5.972, 17.81], [8.04, 9.56, 23.088], [4.261, 9.556, 21.703], [0.127, 0.811, 21.988], [8.041, 2.559, 23.092], [5.695, 2.665, 17.995], [8.041, 6.06, 23.095], [2.79, 6.055, 23.098], [0.126, 7.81, 21.989], [3.934, 7.807, 23.52], [4.497, 0.97, 18.206], [3.939, 4.305, 23.522], [7.732, 10.303, 17.366], [5.375, 7.807, 21.992], [0.401, 7.815, 19.842], [4.263, 6.057, 21.709], [9.579, 0.901, 18.041], [1.493, 7.807, 23.465], [0.13, 4.31, 21.993], [0.621, 2.278, 17.678], [1.678, 9.575, 19.378], [9.186, 0.807, 23.514], [9.512, 9.561, 21.697], [5.639, 4.412, 19.875], [3.934, 0.802, 23.516], [1.543, 2.567, 21.509], [4.447, 0.645, 16.208], [0.39, 0.813, 19.808], [9.597, 0.328, 15.887], [4.328, 7.781, 18.083], [5.38, 4.309, 21.996], [5.695, 6.033, 17.821], [1.774, 2.527, 19.376], [4.053, 8.411, 15.866], [4.266, 2.56, 21.709], [1.539, 9.558, 21.506], [9.189, 4.308, 23.516], [5.375, 0.807, 21.99], [5.642, 7.712, 19.826], [9.699, 7.61, 18.012], [1.496, 4.31, 23.471], [9.784, 0.932, 12.351], [9.514, 6.06, 21.706], [2.936, 0.809, 19.562], [3.061, 3.938, 13.444], [6.567, 6.501, 15.929], [5.679, 0.49, 10.291], [8.165, 4.347, 19.655], [4.139, 7.468, 13.814], [0.217, 9.51, 17.879], [2.061, 2.064, 16.166], [4.786, 5.61, 11.177], [0.597, 9.578, 15.821], [0.819, 7.824, 15.242], [2.929, 9.592, 17.681], [8.095, 0.188, 12.524], [3.188, 2.657, 17.752]]}, "structure_after_r2SCAN": {"cell_angstrom": [10.5, 10.5, 29.0], "elements": "O O Si O O Si O Si Si O O O Si O O O O O O O O O O Si O O O O O Si Si O Si Si O O O O Si O O O O Si Si O Si Si Si O O Si Si O Si O O O Si O O O Si O Si O O Si O O O Si O O Hf O O O Hf O Hf O O O O O O Hf O O Hf O O O O O Hf O Hf O Hf O Hf O Hf Hf O Hf Hf Hf O Hf O O Hf O O Hf O Hf O Hf O O O O O O O O Hf Hf O Hf O O O O Hf O Hf O O O O Ag Ag Ag O Ag O Mg Mg Mg O O Mg O", "tags": "10111001000001111011110001100110010111100010001010000010110100100001101012122121121112211211112112221122221222212121212211221221111211122221121211111111111111", "positions_angstrom": [[6.48, 6.536, 11.039], [4.267, 9.809, 9.086], [0.371, 4.293, 14.736], [1.108, 7.872, 12.591], [8.777, 8.368, 16.202], [1.011, 0.326, 7.039], [6.202, 9.382, 7.166], [8.319, 9.87, 15.862], [4.406, 6.244, 7.507], [1.91, 1.123, 5.937], [3.037, 5.492, 7.898], [6.726, 3.792, 5.478], [10.164, 8.204, 6.926], [1.222, 6.753, 10.207], [7.719, 9.696, 14.278], [1.89, 3.823, 15.143], [8.98, 3.386, 11.654], [7.624, 4.59, 7.896], [2.295, 9.169, 10.675], [2.099, 0.211, 15.295], [9.209, 7.528, 13.568], [2.88, 1.31, 10.296], [8.337, 10.475, 8.156], [10.288, 6.881, 9.467], [7.386, 8.302, 9.205], [1.864, 3.805, 9.588], [7.637, 8.759, 11.905], [5.408, 3.419, 7.76], [9.9, 5.67, 8.462], [2.458, 2.88, 10.789], [3.399, 10.006, 15.978], [10.489, 1.35, 7.744], [3.357, 1.663, 6.464], [2.04, 7.652, 11.307], [8.288, 2.269, 6.824], [9.908, 4.51, 15.976], [3.439, 6.938, 11.672], [0.499, 5.603, 13.769], [7.59, 7.576, 10.67], [9.252, 4.658, 5.974], [2.946, 2.609, 7.745], [0.332, 9.541, 6.313], [3.729, 3.739, 11.366], [2.288, 4.052, 8.073], [7.985, 3.82, 6.506], [8.599, 2.178, 9.46], [7.811, 2.737, 10.757], [4.647, 9.438, 7.545], [2.733, 10.313, 9.656], [0.233, 6.815, 6.291], [1.908, 10.267, 8.263], [6.268, 4.406, 8.749], [8.918, 1.454, 8.062], [4.84, 5.424, 6.142], [0.294, 7.214, 13.855], [10.433, 8.205, 8.54], [1.197, 2.724, 11.773], [6.615, 3.788, 10.198], [7.622, 9.087, 7.819], [9.116, 7.009, 10.563], [4.16, 0.255, 6.692], [5.475, 5.844, 8.716], [10.188, 2.474, 12.39], [4.175, 7.852, 7.298], [10.364, 5.351, 6.929], [8.543, 8.26, 6.766], [1.026, 4.237, 7.072], [7.747, 8.16, 13.504], [6.51, 7.268, 13.871], [4.233, 2.712, 5.548], [7.04, 1.524, 11.507], [5.255, 3.833, 6.163], [0.452, 6.167, 17.839], [6.735, 0.926, 23.348], [7.128, 2.697, 19.304], [6.738, 4.426, 23.358], [1.484, 0.924, 23.348], [8.141, 8.094, 19.203], [2.779, 9.666, 22.979], [8.214, 0.867, 19.5], [7.034, 6.198, 19.276], [9.505, 2.674, 21.589], [5.703, 0.996, 19.762], [10.251, 3.056, 13.883], [8.51, 2.719, 17.761], [9.177, 7.926, 23.4], [6.783, 6.172, 21.396], [4.346, 4.438, 18.198], [2.892, 7.988, 19.418], [6.78, 9.676, 21.391], [1.807, 6.167, 19.287], [3.194, 6.101, 17.751], [2.923, 4.379, 19.603], [5.361, 9.658, 18.032], [6.784, 2.682, 21.394], [0.389, 4.301, 19.625], [9.608, 4.458, 17.94], [1.532, 6.17, 21.396], [2.782, 2.67, 22.982], [6.736, 7.927, 23.349], [6.929, 9.744, 19.262], [8.4, 6.088, 17.708], [8.031, 9.672, 22.974], [4.252, 9.668, 21.589], [0.118, 0.924, 21.874], [8.032, 2.672, 22.978], [5.677, 2.778, 17.879], [8.032, 6.173, 22.981], [2.781, 6.168, 22.984], [0.117, 7.923, 21.875], [3.925, 7.92, 23.406], [4.476, 1.085, 18.094], [3.93, 4.418, 23.408], [7.677, 10.414, 17.258], [5.366, 7.92, 21.878], [0.383, 7.924, 19.724], [4.254, 6.17, 21.595], [9.558, 1.007, 17.934], [1.484, 7.92, 23.351], [0.121, 4.423, 21.879], [0.61, 2.353, 17.558], [1.655, 9.688, 19.266], [9.176, 0.92, 23.4], [9.503, 9.674, 21.583], [5.622, 4.523, 19.759], [3.924, 0.915, 23.402], [1.534, 2.68, 21.395], [4.412, 0.76, 16.089], [0.369, 0.925, 19.692], [9.563, 0.417, 15.774], [4.303, 7.888, 17.981], [5.371, 4.422, 21.882], [5.666, 6.141, 17.72], [1.753, 2.633, 19.265], [4.037, 8.525, 15.749], [4.257, 2.672, 21.595], [1.53, 9.671, 21.392], [9.18, 4.421, 23.402], [5.366, 0.92, 21.876], [5.618, 7.817, 19.708], [9.675, 7.717, 17.92], [1.487, 4.423, 23.357], [9.801, 0.947, 12.302], [9.504, 6.173, 21.592], [2.92, 0.912, 19.448], [3.069, 4.039, 13.411], [6.526, 6.533, 15.815], [5.653, 0.497, 10.321], [8.144, 4.458, 19.546], [4.05, 7.555, 13.775], [0.193, 9.615, 17.765], [2.036, 2.14, 16.075], [4.786, 5.632, 11.193], [0.567, 9.652, 15.71], [0.806, 7.864, 15.199], [2.891, 9.709, 17.554], [8.112, 0.202, 12.494], [3.166, 2.761, 17.646]]}, "run_times": ["melt and quench of 2 cells with the learned potential PET-MAD, 64 runs (158 atoms): 2,712 to 5,168 s each on 4 vCPUs (AMD EPYC, Intel Xeon).", "r²SCAN relaxation, 124 runs (158 atoms): 103 to 993 s each on 16 vCPUs (AMD EPYC, Intel Xeon).", "HSE06 single point, 3 runs (158 atoms): 887 to 1,082 s each on 16 vCPUs (Intel Xeon)."]}